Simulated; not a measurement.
{"reaction": "GeMe3(Me-amd) → GeMe3 + Me-amd", "what": "Loss of Me-amd from (N,N'-dimethylacetamidinato)trimethylgermane as a radical, in the gas", "ligands": {"Me": "methyl", "Me-amd": "N,N'-dimethylacetamidinato"}, "about": "Each species is calculated as one uncharged molecule in vacuum, in its lowest form found, whatever its form in a real solid, liquid or vapour. Molecules are chosen to fill series, and some have never been made.", "series": ["Loss of Me-amd from MMe3(Me-amd) as a radical, in the gas", "Loss of X from GeMe3X as a radical, in the gas"], "method": {"program": "The DFT code, in Gaussian basis sets, with all electrons and scalar relativity (X2C).", "structures": "Shapes, conformers and spins were searched with the learned potential OrbMol-v2. The lowest few of each spin were then relaxed in PBE0-D3(BJ), which also gave the harmonic vibrations. That used x2c-TZVPPall on C and H, and the energies' basis on other atoms.", "energies": "Single points on those structures, each with a search for lower electronic states, in x2c-TZVPPall (quadruple zeta from K on) with added diffuse functions, and with no counterpoise correction. Open shells are unrestricted, and so is a singlet where that lowers it. Each species has the spin that is lowest in ωB97M-V, which is the main method. ωB97M(2) is a double hybrid.", "CCSD(T)": "On restricted Hartree–Fock orbitals, in x2c-TZVPPall, plus MP2's change on going to x2c-QZVPPall with added diffuse functions. Hf to Hg instead have cc-pwCVTZ-PP and cc-pwCVQZ-PP, with core potentials. The valence is correlated, with any shells just under it, and the rest is frozen. It isn't extrapolated to a complete basis. Where CCSD(T)'s reference wasn't Hartree–Fock's lowest determinant, both runs of MP2 kept that reference, by maximum overlap. ", "thermal_terms": "An ideal gas at 1 bar, of rigid rotors with PBE0-D3(BJ)'s unscaled harmonic vibrations. The entropy of modes under about 100 cm⁻¹ is damped by Grimme's formula. Only one conformer counts, so entropies and free energies of floppy molecules are rough. All the methods share these terms, and the spin–orbit shift.", "charges_and_bond_orders": "Intrinsic charges and spin populations come from the DFT code's own form of intrinsic atomic orbitals, and bond orders are Wiberg–Mayer indices in similar orbitals.", "spin_orbit_coupling": "Only degenerate radicals' first-order lowering is counted, from their PBE0 orbitals, or for a free atom from the DFT code's built-in PBE atom."}, "check_against_measurements": "This reaction counts as unchecked, as the check had too few cases like it. On 36 measured main-group bond enthalpies (nearly all to H, halogens or alkyls, and none of them to Ga or In), ωB97M-V is off by a mean of 10 kJ/mol (3.1%), and passes the marks that were set beforehand.", "check_of_the_search": "Of 139 random reactions that were searched again, with 2.5 times the effort and other random starts, 0 of 263 species and 2 of 32 saddles came out over 4 kJ/mol lower. The largest fall in a barrier was 41 kJ/mol (13%). The reaction enthalpies moved by a mean of 0.1 kJ/mol (0.04%). That leaves out 1 whose repeat hadn't ended.", "doubts": ["Some of these results are doubtful; see the notes after them."], "products_less_reactants": {"enthalpy_at_298_K_kJ_per_mol": {"ωB97M-V": 328.5, "PBE0-D3(BJ)": 314.2, "r²SCAN-D4": 300.1, "ωB97M(2)": 339.0, "CCSD(T)": 336.0}, "agreement": "The 5 values agree on its sign. They span 39 kJ/mol, or 12% of ωB97M-V's.", "its_parts_kJ_per_mol": {"ωB97M-V electronic energy": 342.7, "spin–orbit shift": 0.0, "PBE0-D3(BJ) zero-point energy": -15.0, "heating to 298 K": 0.7}, "PBE0-D3(BJ)_entropy_at_298_K_J_per_mol_K": 192, "ωB97M-V_Gibbs_energy_at_1_bar_kJ_per_mol": {"298 K": 271, "500 K": 230, "700 K": 189}, "D3(BJ)_dispersion's_part_of_PBE0's_value_kJ_per_mol": 20.5}, "the_broken_bond_in_PBE0-D3(BJ)": {"ligand": "Me-amd", "binds": "by 1 of its 2 possible donor atoms", "distances_Å": {"Ge–N": [1.885, 2.808]}, "sum_of_those_bonds'_orders": 0.8, "relaxed_force_constant_N_per_m": 282, "ligand's_intrinsic_charge_e": -0.37, "ligand's_Bader_charge_e": -0.6, "electronic_energy_to_part_the_unrelaxed_fragments_kJ_per_mol": 358, "their_relaxation_afterwards_kJ_per_mol": {"the rest": -2, "the ligand": -28}}, "ceilings_on_the_rate": {"method": "A rough ceiling, as no path was searched: the equilibrium constant, times the rate at which the two products would rejoin if every collision of hard spheres 5 Å across did so, and at most kT/h. A barrier to rejoining, a change of spin or the need to line up makes the real rate lower, perhaps by powers of ten. It's the forward rate alone, in the high-pressure limit, so a small molecule at a reactor's pressure can be far slower, and a surface far faster. The rates aren't checked against measurements, and an error of 10 kJ/mol changes one 8-fold at 300 °C. The methods share their entropies, whose error can be tenfold too, and isn't in the spread.", "200 °C": {"log10_of_the_rate_per_s": {"ωB97M-V": -16.3, "PBE0-D3(BJ)": -14.7, "r²SCAN-D4": -13.1, "ωB97M(2)": -17.4, "CCSD(T)": -17.1}, "spread_across_methods_in_powers_of_ten": 4.3, "in_ωB97M-V": {"set_by": "the products' parting", "ΔH_kJ_per_mol": 327, "log10_of_the_prefactor_of_exp(−ΔH/RT)_per_s": 19.8}}, "300 °C": {"log10_of_the_rate_per_s": {"ωB97M-V": -9.9, "PBE0-D3(BJ)": -8.6, "r²SCAN-D4": -7.3, "ωB97M(2)": -10.9, "CCSD(T)": -10.6}, "spread_across_methods_in_powers_of_ten": 3.5, "in_ωB97M-V": {"set_by": "the products' parting", "ΔH_kJ_per_mol": 326, "log10_of_the_prefactor_of_exp(−ΔH/RT)_per_s": 19.8}}, "400 °C": {"log10_of_the_rate_per_s": {"ωB97M-V": -5.4, "PBE0-D3(BJ)": -4.3, "r²SCAN-D4": -3.2, "ωB97M(2)": -6.3, "CCSD(T)": -6.0}, "spread_across_methods_in_powers_of_ten": 3.0, "in_ωB97M-V": {"set_by": "the products' parting", "ΔH_kJ_per_mol": 325, "log10_of_the_prefactor_of_exp(−ΔH/RT)_per_s": 19.8}}}, "species": [{"species": "GeMe3(Me-amd)", "name": "(N,N'-dimethylacetamidinato)trimethylgermane", "formula": "C7H18GeN2", "spin": "singlet", "starts_relaxed": {"by the learned potential": 32, "by DFT, until clearly higher": 2}, "in_PBE0-D3(BJ)": {"bonds_to_the_centre": [{"ligand": "Me", "count": 2, "distances_Å": {"Ge–C": 1.942}, "bond_order": 0.9, "relaxed_force_constant_N_per_m": 262, "ligand's_intrinsic_charge_e": -0.24}, {"ligand": "Me", "count": 1, "distances_Å": {"Ge–C": 1.956}, "bond_order": 0.89, "relaxed_force_constant_N_per_m": 249, "ligand's_intrinsic_charge_e": -0.27}, {"ligand": "Me-amd", "count": 1, "binds": "by 1 of its 2 possible donor atoms", "distances_Å": {"Ge–N": [1.885, 2.808]}, "sum_of_those_bonds'_orders": 0.8, "relaxed_force_constant_N_per_m": 282, "ligand's_intrinsic_charge_e": -0.37}], "angles_degrees": {"C–Ge–C": [108, 114], "C–Ge–N": [104, 111]}, "centre's_charge_e": {"intrinsic": 1.12, "Bader": 1.77}, "dipole_moment_D": 1.77, "highest_filled_level_eV": -5.78, "orbital_gap_eV": 5.48, "zero_point_energy_kJ_per_mol": 634.2, "entropy_at_298_K_J_per_mol_K": 524, "strongest_harmonic_infrared_bands_[cm⁻¹,km/mol]": [[840, 197], [1418, 207], [1708, 337], [2984, 114], [3003, 85]], "atoms_Å": "Ge 0.000 0.000 0.000; C 1.631 -1.041 -0.167; H 1.814 -1.273 -1.213; H 2.472 -0.477 0.240; H 1.536 -1.973 0.392; C -0.153 0.602 1.855; H 0.705 1.241 2.074; H -0.138 -0.231 2.559; H -1.058 1.189 2.021; C -0.057 1.562 -1.151; H -1.057 1.998 -1.134; H 0.654 2.310 -0.795; H 0.187 1.278 -2.172; C -2.471 -1.395 0.769; N -1.519 -1.084 -0.267; C -1.628 -1.632 -1.514; C -2.816 -2.513 -1.778; N -0.712 -1.344 -2.361; C -0.761 -1.857 -3.702; H -2.253 -0.796 1.651; H -3.500 -1.165 0.472; H -2.439 -2.447 1.076; H -3.743 -1.940 -1.706; H -2.879 -3.316 -1.042; H -2.764 -2.955 -2.769; H -1.659 -1.546 -4.253; H -0.711 -2.953 -3.747; H 0.099 -1.479 -4.257"}}, {"species": "GeMe3", "name": "trimethylgermanium", "formula": "C3H9Ge", "spin": "doublet", "⟨S²⟩_in_ωB97M-V": 0.751, "starts_relaxed": {"by the learned potential": 16, "by DFT, until clearly higher": 1}, "in_PBE0-D3(BJ)": {"bonds_to_the_centre": [{"ligand": "Me", "count": 3, "distances_Å": {"Ge–C": 1.962}, "bond_order": 0.94, "relaxed_force_constant_N_per_m": 238, "ligand's_intrinsic_charge_e": -0.24}], "angles_degrees": {"C–Ge–C": [110]}, "centre's_charge_e": {"intrinsic": 0.71, "Bader": 1.12}, "centre's_intrinsic_spin_population": 0.85, "dipole_moment_D": 0.63, "highest_filled_level_eV": -5.24, "orbital_gap_eV": 3.33, "zero_point_energy_kJ_per_mol": 285.1, "entropy_at_298_K_J_per_mol_K": 354, "strongest_harmonic_infrared_bands_[cm⁻¹,km/mol]": [[592, 64], [840, 120], [3043, 33], [3132, 24], [3158, 20]], "atoms_Å": "Ge 0.000 0.000 0.000; C 1.305 0.403 -1.408; H 0.815 0.469 -2.379; H 1.784 1.363 -1.193; H 2.074 -0.368 -1.454; C -1.364 1.409 0.058; H -0.885 2.368 0.274; H -2.096 1.201 0.838; H -1.881 1.484 -0.898; C 0.912 -0.106 1.733; H 1.391 0.853 1.950; H 1.676 -0.882 1.718; H 0.201 -0.328 2.529"}}, {"species": "Me-amd", "name": "the neutral radical of the N,N'-dimethylacetamidinato ligand", "formula": "C4H9N2", "smiles": "C[N]C(C)=NC", "spin": "doublet", "⟨S²⟩_in_ωB97M-V": 0.786}], "notes_on_the_results": {"doubts": ["The DFT code warned of Me-amd in CCSD(T) (reference not lowest), so that method's value is less sure."]}, "run_times": ["search over shapes, conformers and spins, with the learned potential OrbMol-v2, 3 runs (13 to 28 atoms): 43 to 432 s each on 4 vCPUs (AMD EPYC).", "PBE0-D3(BJ) relaxations and vibrations, in the DFT code (28 atoms): 256 s on 16 vCPUs (AMD EPYC).", "single points in four functionals, with PBE0's charges and bond orders, in the DFT code (28 atoms): 162 s on 16 vCPUs (AMD EPYC).", "PBE0-D3(BJ) relaxations and vibrations, in the DFT code, 2 runs (13 to 15 atoms): 67 to 69 s each on 4 vCPUs (AMD EPYC).", "single points in four functionals, with PBE0's charges and bond orders, in the DFT code, 2 runs (13 to 15 atoms): 63 to 68 s each on 4 vCPUs (AMD EPYC).", "CCSD(T) in a triple-zeta basis, and MP2 in a quadruple-zeta one, in the DFT code (28 atoms): 41 s on one H200.", "CCSD(T) in a triple-zeta basis, and MP2 in a quadruple-zeta one, in the DFT code, 3 runs (13 to 15 atoms): 96 to 522 s each on 16 vCPUs (AMD EPYC).", "PBE0-D3(BJ) single points of the two unrelaxed fragments, in the DFT code (13 atoms): 7 s on 8 vCPUs (AMD EPYC)."]}